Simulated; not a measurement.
{"formula": "LiYb(CN2)2", "space_group": "Pbcn", "property": "relaxed structure and formation energy", "method": {"name": "r²SCAN", "program": "our DFT code", "known_error": "On compounds other than oxides and halides in our tests, it missed measured formation enthalpies by 0.06 eV per atom and volumes by 1.6% on average."}, "notes": ["A learned potential took the relaxation's first steps, and DFT finished it. No distortion of lower symmetry was looked for, except any that an order of spins or orbitals brings, so the crystal may be unstable against one.", "The values with spin–orbit coupling rest on a further run, with no atom moved and the spins started along c. All the others leave it out. In our tests on six compounds, our DFT code and VASP differed by 0.01 eV per atom on average in the coupling's effect on the formation energy.", "The hull is built from a list of measured and predicted phases of these elements, in the same method. Most of those were relaxed by a learned potential and then loosely by DFT, which in a few left the potential's cell as it was.", "A label such as N1 counts that element's sites, in the structure's order.", "The formation energy is relative to bcc Li, fcc Yb, graphite and N₂ molecules.", "r²SCAN binds trivalent Yb too weakly, by about 0.6 eV for each Yb atom beyond its usual error, and divalent YbCl₂ by 0.4, in our tests against measurement. It also puts Yb's filled 4f levels too high, which narrows the gap of a compound of divalent Yb or closes it.", "Beside the open 4f shell of trivalent Ce, Eu or Yb, the gap in r²SCAN usually opens at the 4f levels, and was 4 to 8 times too narrow in our tests on five oxides.", "r²SCAN can choose the wrong magnetic order, or give one to a crystal that really has none."], "caution": "Some of these results are doubtful; see the notes after them.", "values": {"formation_energy_eV_per_atom": -0.753, "energy_above_hull_meV_per_atom": 0, "cohesive_energy_eV_per_atom": 5.5, "band_gap_eV": 0.21, "gap_is_direct": true, "least_direct_gap_eV": 0.21, "density_g_per_cm3": 4.29, "volume_Å3_per_atom": 12.6, "magnetic_order": "ferromagnetic", "kind_of_order_is_decided_in_this_method": false, "net_moment_μB_per_formula_unit": 1.0, "formation_energy_with_spin_orbit_eV_per_atom": -0.767, "band_gap_with_spin_orbit_eV": 0.2, "dimensions_of_bonding": 3, "is_polar": false, "nearest_neighbours_Å": {"C–N": 1.22, "Li–N": 2.22, "Yb–N": 2.28}, "neighbours": {"Li": "6 N (2 at 2.22, 2 at 2.34 and 2 at 2.54 Å) [LiN₆ octahedron, uneven bonds, angles 80 to 97°]", "Yb": "6 N (2 at 2.28, 2 at 2.31 and 2 at 2.34 Å) [YbN₆ octahedron, angles 81 to 98°]", "C": "2 N at 1.22 and 1.23 Å (180° apart)", "N1": "1 C at 1.22 Å, 2 Li at 2.22 and 2.34 Å and 1 Yb at 2.28 Å", "N2": "1 C at 1.23 Å, 2 Yb at 2.31 and 2.34 Å and 1 Li at 2.54 Å"}, "shortest_distances_of_other_pairs_Å": {"Li–Yb": 3.23, "Li–Li": 3.34, "Yb–Yb": 3.54}, "lowest_mixture_of_other_formulas": [{"formula": "Yb2(CN2)3", "space_group": "R-3c", "share_of_atoms": 0.688, "formation_energy_eV_per_atom": -0.742, "structure_is_from": "the Materials Project"}, {"formula": "Li2CN2", "space_group": "I4/mmm", "share_of_atoms": 0.312, "formation_energy_eV_per_atom": -0.765, "structure_is_from": "the Materials Project"}], "energy_above_that_mixture_meV_per_atom": -4}, "structure": {"cell": {"a": 9.807, "b": 6.863, "c": 5.988}, "sites": [["Li", "4c", 0, 0.108, 0.25], ["Yb", "4c", 0, 0.6376, 0.25], ["C", "8d", 0.2478, 0.1142, 0.5792], ["N", "8d", 0.1241, 0.1205, 0.5845], ["N", "8d", 0.1265, 0.3929, 0.0739]], "relaxed_in": "r²SCAN", "before_relaxation": {"source": "a calculated one from the Materials Project", "space_group": "Pbcn", "cell": {"a": 10.126, "b": 6.943, "c": 6.055}, "sites": [["Li", "4c", 0, 0.1087, 0.25], ["Yb", "4c", 0, 0.6378, 0.25], ["C", "8d", 0.2463, 0.1122, 0.581], ["N", "8d", 0.1245, 0.1104, 0.5814], ["N", "8d", 0.1316, 0.3869, 0.0794]]}}, "notes_on_the_results": {"notes": ["Through its 6 N, Li shares edges with 2 Li and 4 Yb. Through its 6 N, Yb shares edges with 4 Li and 2 Yb. That count leaves out C.", "Learned potentials relaxed some other structures of this formula and put them higher, and DFT didn't calculate them, so one may still be lower. The nearest is in space group P2_1/m, and is estimated to lie about 40 meV per atom higher.", "The relaxed crystal is itself among the listed phases, one from the Materials Project, and the Materials Project or the COD lists a sample in its space group.", "The magnetic order is undecided, since the lowest states are too close to rank with confidence.", "The gap depends on the order: in r²SCAN and on the same k-points, another state, with opposed spins and no net moment, has a gap that is 0.09 eV wider.", "A distortion to a lower symmetry shifts atoms by up to 0.07 Å, which is averaged out in the structure that is given.", "The band gap is direct, at Γ. Both edges of the gap belong to the minority spin.", "Spin–orbit coupling changes the gap by at most a third, and on average narrows the direct gaps by under a third of the least one, so the bands are taken not to be inverted by it."]}, "run_times": {"relaxation_and_ground_state": ["The learned potential PET-MAD, first guess at the structure, which DFT may not use (32 atoms): 13 s on 4 vCPUs (Intel Xeon).", "Our DFT code, r²SCAN single point, 2 runs (32 atoms, spin-polarised): 73 s (24 k-points) and 6.1 min (240 k-points) on 4 vCPUs (Intel Xeon 6975P-C).", "Our DFT code, r²SCAN single point, 23 runs: from 15 s (32 atoms, 120 k-points, light settings) to 25 min (64 atoms, 60 k-points, spin-polarised, light settings) on 16 vCPUs (AMD EPYC), summing to 2.3 h.", "Our DFT code, r²SCAN single point, 4 runs (64 atoms, spin-polarised): from 20 min (60 k-points, light settings) to 2.3 h (128 k-points) on 32 vCPUs, summing to 3.7 h.", "Our DFT code, r²SCAN relaxation, 2 runs (32 atoms, spin-polarised): 87 s (48 k-points, 2 steps) and 4.4 min (90 k-points, 9 steps) on 16 vCPUs (AMD EPYC).", "Our DFT code, r²SCAN relaxation, 2 runs (64 atoms, spin-polarised): 26 min (24 k-points, 11 steps) and 1.9 h (128 k-points, 4 steps) on 32 vCPUs.", "Our DFT code, r²SCAN single point, with its SCF unconverged, 4 runs (64 atoms, spin-polarised): from 11 min (60 k-points, light settings) to 35 min (128 k-points) on 16 vCPUs (AMD EPYC), summing to 74 min.", "Our DFT code, r²SCAN relaxation, with its SCF unconverged, 2 runs (64 atoms, spin-polarised): 6.0 min (24 k-points) and 60 min (128 k-points) on 16 vCPUs (AMD EPYC).", "Our DFT code, r²SCAN single point with band energies, 3 runs (32 atoms, spin-polarised): from 3.4 min (36 k-points, bands at 14 k-points) to 11 min (96 k-points, bands at 123 k-points) on 16 vCPUs (AMD EPYC), summing to 26 min.", "Our DFT code, r²SCAN+SOC single point with band energies, 2 runs (32 atoms, 36 k-points): 64 min (bands at 14 k-points) and 78 min (with a search for the band edges over many further k-points) on 16 vCPUs (AMD EPYC).", "Together these used 314 vCPU-hours."]}}